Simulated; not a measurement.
{"formula": "InHfIrO6", "space_group": "P4_2nm", "property": "magnetic ordering temperature, exchange couplings and magnons", "method": {"name": "r²SCAN fit to collinear orders' energies, with a classical Monte Carlo", "program": "The DFT code and UppASD 6.0.2", "known_error": "On insulators in our tests, it came within a quarter of the measured ordering temperature for 8 of 17, and was mostly too high."}, "notes": ["The couplings are from the energies of collinear orders, with the relaxed crystal held. 12 runs were made, in cells of up to 36 atoms. The k-meshes have 50 to 100 points.", "The magnons are from linear spin-wave theory without anisotropy.", "The Curie–Weiss temperature is much rougher than an ordering temperature, and can have the wrong sign where couplings compete.", "A coupling's neighbours are the number of such pairs that an atom of its first site has, on average.", "With the same couplings, quantum spins S would have mean-field and Curie–Weiss temperatures (S + 1)/S times as large as these classical ones.", "The values leave out spin–orbit coupling.", "The remaining notes are on the crystal's structure and ground state.", "The magnetic orders were compared without spin–orbit coupling, which is strong on Ir, and can change which is lowest.", "r²SCAN can choose the wrong magnetic order, or give one to a crystal that really has none."], "caution": "The crystal's structure or ground state is in some doubt; see the notes after the results.", "structure": {"cell": {"a": 4.748, "c": 9.675}, "sites": [["In", "2a", 0, 0, 0], ["Hf", "2a", 0, 0, 0.334], ["Ir", "2a", 0, 0, 0.6665], ["O", "4c", 0.1851, 0.1851, 0.5052], ["O", "4c", 0.1928, 0.1928, 0.8207], ["O", "4c", 0.2137, 0.2137, 0.173]], "relaxed_in": "r²SCAN", "starting_structure": "a calculated one from the Alexandria database"}, "values": {"neel_temperature_K": 52, "mean_field_temperature_K": 82, "curie_weiss_temperature_K": -98, "model_keeps_the_order": true, "magnon_bandwidth_meV": 24, "fastest_magnon_speed_km_per_s": 10, "slowest_magnon_speed_km_per_s": 5.5, "mean_spins_with_what_they_induce_μB": {"Ir": 2.0}, "chief_couplings": [{"pair": "Ir–Ir", "distance_Å": 4.75, "neighbours": 4, "spins": "opposed", "J_meV": -5.38}, {"pair": "Ir–Ir", "distance_Å": 5.89, "neighbours": 4, "spins": "opposed", "J_meV": -0.44}, {"pair": "Ir–Ir", "distance_Å": 5.89, "neighbours": 4, "spins": "parallel", "J_meV": 0.16}, {"pair": "Ir–Ir", "distance_Å": 6.71, "neighbours": 2, "spins": "parallel", "J_meV": -1.33}]}, "ground_state": {"method": "r²SCAN", "program": "dft", "energy_above_hull_meV_per_atom": 71, "magnetic_order": "antiferromagnetic"}, "notes_on_the_results": {"notes": ["They are fitted to E = −Σ J e·e over pairs of unit vectors, so a positive J favours parallel spins. There are 4 couplings, out to 6.7 Å, which take in those of longer bonds. The fit has no separate term for one bond within that reach, at 6.71 Å, so its coupling is either missing or taken in by others. The fit misses the energies by 0.06 meV per spin, where those energies span 23 meV per spin.", "All of one atom's couplings add up to: Ir +21.3 meV. In such a sum each counts as positive where it favours this order. In the model, parallel spins lie 23 meV per spin above this order, with the structure held.", "In the model this order is stable against every small turn, so no spiral, canting or other order lies lower.", "The remaining notes are on the crystal's structure and ground state.", "Without a U, the gap in r²SCAN of a compound with moments on an open d shell can be several times too narrow.", "By the formula's charges, its Ir has four 5d electrons, and in an octahedron spin–orbit coupling usually leaves such an ion with no moment (J = 0). So the real crystal may well have no moments on Ir, and no order of them. In our tests K₂OsBr₆ and Ba₂YIrO₆ kept their moments even with the coupling, though both are really non-magnetic (Warzanowski et al., doi:10.1103/PhysRevB.108.125120, 2023; and Hammerath et al., arXiv:1707.06027, 2017)."]}, "run_times": {"this_property": ["r²SCAN single point, 10 runs (36 atoms, spin-polarised): from 20 s (75 k-points) to 49 s (54 k-points) on 16 vCPUs (AMD EPYC), summing to 4.9 min.", "r²SCAN single point, 2 runs (18 atoms, 100 k-points, spin-polarised): 29 to 38 s each on 4 vCPUs (AMD EPYC).", "UppASD, classical Heisenberg Monte Carlo temperature scan with the model's ground state and spin waves (4 spins and 28 couplings per cell, supercells of some thousands of spins): 21 s on 16 vCPUs (AMD EPYC).", "Together these used 89 vCPU-minutes."]}}